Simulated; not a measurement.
{"layers_of": "CHC", "formula": "C2H", "series": "Only the coverage changes.", "face": "β-Mo₂N(001)", "about": "Part of a network of reactions for the thermal atomic layer deposition of Mo2N on itself. The slab was cut from the crystal at rev-vdW-DF2's lattice (a = 4.244, c = 7.987 Å), and is 10.3 Å thick, with its lowest 67% of atoms held and Mo and N outermost. In rev-vdW-DF2 it had the lowest surface energy of 12 endings with the film's own formula, of 8 low-index faces that aren't polar, each in its smallest cell. In rev-vdW-DF2's tests of this slab with Cl, CO and an adatom, a finer k-mesh than the energies' moved an energy of adsorption by up to 0.03 eV (1.3%), a wider cell (where the site was the same) by 0.01 eV (0.4%), and more held layers by 0.01 eV (0.6%), where the percentages are of those energies' mean size. In rev-vdW-DF2 3.5% of the bulk crystal's phonon modes are imaginary, down to 125i cm⁻¹, so it may distort, though this slab didn't. By that functional's static energies this ending would take up more N wherever the film is stable, so a lone fragment here binds to a face that would probably be partly covered. Vibrations are taken on a rigid slab, so by the reduced mass the stretch of a bond to one of its N, other than H's, can be a quarter or more too low. The film is taken to be this form of the crystal, though it may grow in another, or be amorphous.", "method": "Plane-wave PAW DFT in our DFT code. rev-vdW-DF2 made the structures and vibrations, from starts that learned potentials proposed, and r²SCAN+rVV10, optB88-vdW and RPBE are single points on those structures. optB88-vdW is close kin to rev-vdW-DF2, so their agreement shows little. RPBE has no dispersion, so it binds large fragments too weakly, to the slab and to each other. A star marks what is adsorbed. Energies are electronic, with no zero-point energy unless they say so. PET-MAD ran with D3 dispersion. The slab is Mo72N36, with its lowest 72 atoms held, in a cell of 1.08 nm² by 27.5 Å, with a dipole correction. Its k-mesh is 2×2 shifted for structures and 3×3 shifted for energies, which are extrapolated from a Gaussian smearing of 0.2 eV. Each energy had a search for lower electronic states. rev-vdW-DF2's also tested for a magnet, and the other methods have spin only where it found one. Each layer is the lowest that was found with every copy whole and touching the slab, and with no atom of the slab over about 1.8 Å from its site. It has to repeat with the cell, so an order that doesn't fit is missed. Copies may not come within bonding distance, of about 1.25 single bonds, except by metal, Si or B atoms, or as bare P. Nothing here tests a layer against breaking up, or against a compound of the film.", "known_errors": ["Against 9 binding energies of H, O and small molecules on Ru, Rh and Ir, derived from measurements, the mean absolute error was 0.33 eV (29% of the mean size) in rev-vdW-DF2, 0.49 (43%) in r²SCAN+rVV10, 0.33 (29%) in optB88-vdW and 0.29 (25%) in RPBE. In rev-vdW-DF2, all of them were too strong. RPBE's error is mostly that of NH₃ and two alkanes, which it binds too weakly or not at all. In rev-vdW-DF2, 7 differences between them of over 0.2 eV (0.61 on average) were 25% off, and 100% had the right sign. So rev-vdW-DF2 missed our pass mark (0.2 eV and 25%, with differences under 50% off and 85% right in sign). Trends between faces are barely tested. No measured case had a halogen, a precursor or a large ligand, or was on Mo or a compound.", "Against the 7 densest layers seen in vacuum on Ru and Rh, the mean absolute error was 0.10 of a layer (17% of the mean size) in rev-vdW-DF2, 0.14 (23%) in r²SCAN+rVV10, 0.10 (17%) in optB88-vdW and 0.08 (14%) in RPBE. Ours end where one more molecule binds by under 30 kT, partly at assumed temperatures, and Cl's and Br's were 56% and 31% too dense in rev-vdW-DF2, though slow sticking may limit the measured ones. Against 2 measured falls of binding with coverage on Ru, the mean absolute error was 0.18 eV (41% of the mean size) in rev-vdW-DF2, 0.15 (34%) in r²SCAN+rVV10, 0.18 (40%) in optB88-vdW and 0.07 (16%) in RPBE. So rev-vdW-DF2 met our pass mark (20% in the layers, and 0.2 eV and 50% in the falls). No measured case was of a large ligand, or on Mo or a compound.", "For 42 random fragments and faces, a search twice as long from another seed differed by 0.010 eV a copy on average over 216 counts (4% of their mean change with coverage), and 0.24 at worst, where no atom of the slab had moved by over 0.8 Å. Where one had, it was 0.037 eV a copy on average over 69 counts (11% of their mean change with coverage), and 0.23 at worst.", "In 54 random cases with no spin in the narrower cells, VASP's r²SCAN+rVV10 gave the changes in a copy's mean energy with coverage within 0.011 eV of this program's on average (2.4% of their mean size), and 0.05 eV at worst."], "search": "At each count the learned potential PET-MAD began 48 to 128 relaxations, of ordered and random arrangements and of changes to the lowest. Another learned potential also ranked the lowest, with short anneals. DFT relaxed up to 4 of each count, and a lower one may exist.", "reaction": "2 CH4(g) → CHC* + 3.5 H2(g)", "how_to_read": "A further copy's energy is the mean for those added since the row before. Structures have z from the clean slab's highest atom. Distances between copies leave out H. Only the last listed copy vibrates, with everything else still, and it needn't be a typical one.", "clean_face_in_rev-vdW-DF2": {"sides_Å": [[12.0, 0.0], [-3.0, 9.0]], "repeats_of_its_smallest_cell": 6, "work_function_eV": 4.15, "highest_atoms_Å": "Mo 4.51 4.50 -2.17; Mo 7.51 1.50 -2.17; Mo -1.49 4.50 -2.17; Mo 1.51 1.50 -2.17; Mo 1.51 7.50 -2.16; Mo 7.51 7.50 -2.17; N 6.01 6.00 -2.27; N 9.01 3.00 -2.27; N 0.01 6.00 -2.27; N 3.01 3.00 -2.27; N 6.01 0.00 -2.26; N 0.01 0.00 -2.27; Mo 7.51 4.50 -2.06; Mo 10.51 1.50 -2.06; Mo 1.51 4.50 -2.06; Mo 4.51 1.50 -2.06; Mo 4.51 7.50 -2.06; Mo -1.49 7.50 -2.06; Mo 6.01 3.00 -0.35; Mo 9.01 0.00 -0.34; Mo 0.01 3.00 -0.35; Mo 3.01 0.00 -0.35; Mo 3.01 6.00 -0.34; Mo 9.01 6.00 -0.34; N 4.51 4.50 0.00; N 7.51 1.50 0.00; N -1.49 4.50 0.00; N 1.51 1.50 0.00; N 1.51 7.50 0.00; N 7.51 7.50 0.00; Mo 6.01 6.00 -0.27; Mo 9.01 3.00 -0.27; Mo 0.01 6.00 -0.27; Mo 3.01 3.00 -0.27; Mo 6.01 0.00 -0.27; Mo 0.01 0.00 -0.27"}, "layers": [{"copies": 1, "per_nm²": 0.9, "each_further_copy_eV": {"rev-vdW-DF2": 2.06, "r²SCAN+rVV10": 2.37, "optB88-vdW": 2.12, "RPBE": 2.85, "range": "0.79 eV, 34% of their mean size (0.31 eV without RPBE)", "signs": "agree"}, "in_rev-vdW-DF2": {"copies_by_their_bonds": {"C to 2 Mo; C to 4 Mo": 1}, "bonds_to_the_slab_Å": {"C–Mo": "2.16 to 2.37"}, "mean_bader_charge_e": -1.09, "work_function_eV": 4.18, "largest_move_of_a_slab_atom_Å": 0.19, "the_last_copy's_wavenumbers_cm-1": "227 287 323 359 369 517 808 1347 3096", "structure_Å": "C 4.35 7.51 0.80; C 5.51 7.68 1.48; H 5.88 7.41 2.47"}}, {"copies": 2, "per_nm²": 1.9, "each_further_copy_eV": {"rev-vdW-DF2": 2.19, "r²SCAN+rVV10": 2.49, "optB88-vdW": 2.23, "RPBE": 2.95, "range": "0.76 eV, 31% of their mean size (0.30 eV without RPBE)", "signs": "agree"}, "mean_of_all_copies_eV": {"rev-vdW-DF2": 2.13, "r²SCAN+rVV10": 2.43, "optB88-vdW": 2.17, "RPBE": 2.9}, "in_rev-vdW-DF2": {"copies_by_their_bonds": {"C to 2 Mo; C to 4 Mo": 2}, "bonds_to_the_slab_Å": {"C–Mo": "2.11 to 2.43"}, "to_the_nearest_other_copy_Å": "3.52", "mean_bader_charge_e": -1.1, "work_function_eV": 4.18, "largest_move_of_a_slab_atom_Å": 0.23, "the_last_copy's_wavenumbers_cm-1": "199 282 347 354 403 575 785 1346 3092", "structure_Å": "C 1.35 4.42 0.77; C 2.46 4.72 1.49; H 2.86 4.39 2.45; C 10.40 1.61 0.77; C 11.52 1.51 1.53; H 11.73 1.48 2.60"}}, {"copies": 4, "per_nm²": 3.7, "each_further_copy_eV": {"rev-vdW-DF2": 2.07, "r²SCAN+rVV10": 2.29, "optB88-vdW": 2.14, "RPBE": 2.94, "range": "0.87 eV, 37% of their mean size (0.22 eV without RPBE)", "signs": "agree"}, "mean_of_all_copies_eV": {"rev-vdW-DF2": 2.1, "r²SCAN+rVV10": 2.36, "optB88-vdW": 2.16, "RPBE": 2.92}, "in_rev-vdW-DF2": {"copies_by_their_bonds": {"C to 2 Mo; C to 4 Mo": 3, "C to 2 Mo; C to 5 Mo": 1}, "bonds_to_the_slab_Å": {"C–Mo": "2.10 to 2.38"}, "to_the_nearest_other_copy_Å": "3.09 to 3.12", "mean_bader_charge_e": -1.19, "work_function_eV": 4.09, "largest_move_of_a_slab_atom_Å": 0.37, "the_last_copy_is_bonded": "C to 2 Mo; C to 4 Mo", "the_last_copy's_wavenumbers_cm-1": "272 334 359 385 454 633 825 1322 3097", "structure_Å": "C 1.37 4.42 0.59; C 2.44 4.59 1.43; H 2.55 4.48 2.51; C 4.44 1.40 0.77; C 4.75 2.49 1.51; H 4.56 2.80 2.54; C -1.47 7.44 0.13; C -1.37 8.32 1.22; H -1.42 8.08 2.29; C 10.40 1.54 0.76; C 11.57 1.60 1.47; H 11.84 1.46 2.52"}}, {"copies": 6, "per_nm²": 5.6, "each_further_copy_eV": {"rev-vdW-DF2": 2.28, "r²SCAN+rVV10": 2.5, "optB88-vdW": 2.3, "RPBE": 3.17, "range": "0.89 eV, 35% of their mean size (0.22 eV without RPBE)", "signs": "agree"}, "mean_of_all_copies_eV": {"rev-vdW-DF2": 2.16, "r²SCAN+rVV10": 2.41, "optB88-vdW": 2.2, "RPBE": 3.0}, "in_rev-vdW-DF2": {"copies_by_their_bonds": {"C to 2 Mo; C to 5 Mo": 3, "C to 2 Mo; C to 4 Mo": 3}, "bonds_to_the_slab_Å": {"C–Mo": "2.08 to 2.40"}, "to_the_nearest_other_copy_Å": "3.13 to 3.39", "mean_bader_charge_e": -1.25, "work_function_eV": 4.12, "largest_move_of_a_slab_atom_Å": 0.33, "the_last_copy_is_bonded": "C to 2 Mo; C to 4 Mo", "the_last_copy's_wavenumbers_cm-1": "263 331 339 363 439 598 805 1334 3104", "structure_Å": "C 1.46 4.49 0.02; C 2.16 4.57 1.22; H 1.80 4.46 2.25; C 4.44 1.30 0.07; C 4.60 2.08 1.24; H 4.52 1.77 2.28; C -1.59 7.39 0.85; C -1.65 8.58 1.52; H -1.55 8.90 2.55; C 7.54 4.57 0.05; C 7.46 3.79 1.22; H 7.55 4.10 2.26; C 4.69 7.59 0.86; C 3.57 7.62 1.64; H 3.33 7.41 2.68; C 10.63 1.43 0.82; C 9.46 1.41 1.52; H 9.17 1.49 2.57"}}, {"copies": 7, "per_nm²": 6.5, "each_further_copy_eV": {"rev-vdW-DF2": 4.27, "r²SCAN+rVV10": 4.59, "optB88-vdW": 4.25, "RPBE": 4.97, "range": "0.72 eV, 16% of their mean size (0.34 eV without RPBE)", "signs": "agree"}, "mean_of_all_copies_eV": {"rev-vdW-DF2": 2.46, "r²SCAN+rVV10": 2.72, "optB88-vdW": 2.5, "RPBE": 3.28}, "in_rev-vdW-DF2": {"copies_by_their_bonds": {"C to 2 Mo; C to 5 Mo": 4, "C to 2 Mo; C to 4 Mo": 2, "C to 1 Mo": 1}, "bonds_to_the_slab_Å": {"C–Mo": "2.09 to 2.40"}, "to_the_nearest_other_copy_Å": "2.73 to 3.70", "mean_bader_charge_e": -1.16, "work_function_eV": 4.28, "largest_move_of_a_slab_atom_Å": 0.41, "the_last_copy_is_bonded": "C to 1 Mo", "the_last_copy's_wavenumbers_cm-1": "84 137 300 358 377 584 613 1966 3352", "structure_Å": "C 1.51 4.52 0.12; C 2.32 4.73 1.25; H 2.05 4.56 2.29; C 7.53 4.62 0.05; C 7.48 3.82 1.20; H 7.52 4.12 2.25; C 4.34 7.56 0.90; C 5.48 7.47 1.64; H 5.80 7.80 2.63; C 4.47 1.33 0.10; C 4.64 2.14 1.24; H 4.53 1.87 2.30; C 10.57 1.42 0.23; C 9.66 1.31 1.28; H 9.86 1.43 2.34; C -1.47 7.41 0.87; C -1.55 8.56 1.60; H -1.38 8.85 2.64; C 0.05 2.96 1.93; C 0.06 2.98 3.15; H 0.08 2.99 4.22"}}, {"copies": 8, "per_nm²": 7.4, "each_further_copy_eV": {"rev-vdW-DF2": 4.34, "r²SCAN+rVV10": 4.79, "optB88-vdW": 4.18, "RPBE": 4.92, "range": "0.74 eV, 16% of their mean size (0.61 eV without RPBE)", "signs": "agree"}, "mean_of_all_copies_eV": {"rev-vdW-DF2": 2.7, "r²SCAN+rVV10": 2.98, "optB88-vdW": 2.71, "RPBE": 3.49}, "in_rev-vdW-DF2": {"copies_by_their_bonds": {"C to 2 Mo; C to 4 Mo": 3, "C to 2 Mo; C to 5 Mo": 3, "C to 1 Mo": 2}, "bonds_to_the_slab_Å": {"C–Mo": "2.06 to 2.67"}, "to_the_nearest_other_copy_Å": "2.51 to 3.34", "mean_bader_charge_e": -0.98, "work_function_eV": 4.26, "largest_move_of_a_slab_atom_Å": 0.49, "the_last_copy_is_bonded": "C to 2 Mo; C to 4 Mo", "the_last_copy's_wavenumbers_cm-1": "317 333 383 404 483 641 816 1387 3150", "structure_Å": "C 1.34 4.51 0.79; C 2.50 4.60 1.49; H 2.79 4.53 2.54; C 10.75 1.46 0.86; C 9.59 1.84 1.46; H 9.27 1.80 2.50; C 9.12 5.95 2.03; C 9.22 5.94 3.25; H 9.30 5.94 4.32; C -1.54 7.45 0.14; C -1.31 8.29 1.23; H -1.48 8.08 2.29; C 4.53 7.54 0.05; C 4.57 6.71 1.16; H 4.49 6.94 2.22; C 4.52 1.58 0.31; C 4.37 2.54 1.27; H 4.52 2.47 2.35; C 5.91 0.04 1.97; C 6.02 0.11 3.19; H 6.11 0.15 4.26; C 7.59 4.42 0.77; C 6.43 4.45 1.48; H 6.14 4.48 2.52"}}, {"copies": 10, "per_nm²": 9.3, "each_further_copy_eV": {"rev-vdW-DF2": 4.4, "r²SCAN+rVV10": 4.7, "optB88-vdW": 4.32, "RPBE": 5.22, "range": "0.90 eV, 19% of their mean size (0.38 eV without RPBE)", "signs": "agree"}, "mean_of_all_copies_eV": {"rev-vdW-DF2": 3.04, "r²SCAN+rVV10": 3.32, "optB88-vdW": 3.03, "RPBE": 3.83}, "in_rev-vdW-DF2": {"copies_by_their_bonds": {"C to 2 Mo; C to 5 Mo": 4, "C to 1 Mo": 3, "C to 2 Mo; C to 4 Mo": 2, "C to 1 Mo; C to 2 Mo": 1}, "bonds_to_the_slab_Å": {"C–Mo": "2.08 to 2.43"}, "to_the_nearest_other_copy_Å": "2.42 to 2.83", "mean_bader_charge_e": -0.9, "work_function_eV": 4.33, "largest_move_of_a_slab_atom_Å": 0.44, "the_last_copy_is_bonded": "C to 2 Mo; C to 5 Mo", "the_last_copy's_wavenumbers_cm-1": "294 350 437 508 585 709 890 1107 3108", "structure_Å": "C 0.01 3.00 2.02; C 0.06 2.90 3.24; H 0.11 2.85 4.31; C 0.00 6.27 2.03; C 0.10 6.45 3.23; H 0.23 6.57 4.29; C 4.49 7.58 0.06; C 4.62 6.74 1.19; H 4.52 7.03 2.24; C 4.57 1.53 0.78; C 3.45 1.63 1.55; H 3.19 1.54 2.60; C -1.52 7.62 0.35; C -1.74 8.63 1.27; H -1.67 8.61 2.36; C 10.57 1.45 0.79; C 9.40 1.30 1.46; H 9.01 1.43 2.47; C 7.46 4.37 0.10; C 7.36 3.42 1.14; H 7.35 3.62 2.22; C 7.43 6.19 1.76; C 8.58 6.20 2.27; H 9.43 6.21 2.94; C 6.10 0.10 2.00; C 6.24 0.15 3.22; H 6.37 0.17 4.28; C 1.48 4.54 0.19; C 2.41 4.47 1.27; H 2.17 4.53 2.33"}}, {"copies": 12, "per_nm²": 11.1, "mean_of_all_copies_eV": {"rev-vdW-DF2": 3.34, "r²SCAN+rVV10": 3.63, "optB88-vdW": 3.31, "RPBE": 4.12}, "in_rev-vdW-DF2": {"copies_by_their_bonds": {"C to 2 Mo; C to 5 Mo": 4, "C to 1 Mo": 3, "C to 2 Mo; C to 4 Mo": 2, "C to 1 Mo; C to 2 Mo": 2, "C to 2 Mo; C to 2 Mo and 1 N": 1}, "bonds_to_the_slab_Å": {"C–Mo": "2.02 to 2.45", "C–N": "1.41"}, "to_the_nearest_other_copy_Å": "2.40 to 2.70", "mean_bader_charge_e": -0.85, "work_function_eV": 4.19, "largest_move_of_a_slab_atom_Å": 1.38, "the_last_copy_is_bonded": "C to 2 Mo; C to 2 Mo and 1 N", "the_last_copy's_wavenumbers_cm-1": "357 367 470 583 799 844 1042 1234 3121", "structure_Å": "C 0.55 2.45 2.22; C 0.78 2.19 3.40; H 0.99 1.98 4.43; C 0.77 6.76 2.93; C 0.99 7.00 4.11; H 1.16 7.20 5.15; C 10.56 1.24 0.86; C 9.39 1.11 1.54; H 9.04 1.13 2.57; C 1.47 4.46 0.16; C 1.97 5.03 1.38; H 2.26 4.54 2.31; C 7.98 6.59 1.75; C 6.95 6.81 2.50; H 6.63 7.11 3.49; C -1.53 7.52 0.07; C -0.99 7.90 1.34; H -1.52 8.20 2.25; C 5.38 4.60 1.97; C 5.14 3.46 2.44; H 4.99 2.65 3.12; C 4.52 7.59 0.15; C 4.16 6.88 1.35; H 3.76 7.21 2.30; C 4.53 1.50 0.80; C 3.35 1.50 1.46; H 2.92 1.50 2.46; C 6.24 0.41 2.08; C 6.36 0.49 3.30; H 6.49 0.52 4.36; C 7.67 4.46 0.19; C 7.67 3.53 1.30; H 7.72 3.80 2.35; C 10.93 4.87 0.84; C 10.42 3.83 1.64; H 10.48 3.77 2.73"}}, {"copies": 13, "per_nm²": 12.0, "mean_of_all_copies_eV": {"rev-vdW-DF2": 3.44, "r²SCAN+rVV10": 3.73, "optB88-vdW": 3.41, "RPBE": 4.22}, "in_rev-vdW-DF2": {"copies_by_their_bonds": {"C to 1 Mo": 4, "C to 2 Mo; C to 4 Mo": 2, "C to 2 Mo; C to 5 Mo": 2, "C to 3 Mo; C to 5 Mo": 2, "C to 2 Mo; C to 4 Mo and 1 N": 2, "C to 1 Mo; C to 2 Mo": 1}, "bonds_to_the_slab_Å": {"C–Mo": "2.03 to 2.67", "C–N": "1.42 to 1.47"}, "to_the_nearest_other_copy_Å": "2.57 to 2.78", "mean_bader_charge_e": -0.82, "work_function_eV": 4.32, "largest_move_of_a_slab_atom_Å": 1.55, "the_last_copy_is_bonded": "C to 2 Mo; C to 4 Mo and 1 N", "the_last_copy's_wavenumbers_cm-1": "336 394 477 597 647 807 992 1124 3141", "structure_Å": "C 0.47 2.37 2.23; C 0.81 2.05 3.36; H 1.13 1.77 4.34; C -0.24 5.93 2.98; C -0.38 5.70 4.18; H -0.50 5.49 5.22; C 10.63 1.08 0.90; C 9.47 0.93 1.58; H 9.14 0.76 2.60; C 1.21 4.63 0.19; C 2.15 4.58 1.30; H 1.97 4.38 2.35; C 7.96 6.29 1.81; C 7.29 6.32 2.85; H 6.92 6.41 3.86; C -1.57 7.36 0.07; C -1.67 8.19 1.28; H -2.01 7.92 2.28; C 5.13 4.60 2.83; C 4.62 4.24 3.89; H 4.14 3.92 4.79; C 4.57 7.51 -0.05; C 4.76 6.95 1.23; H 4.55 7.52 2.14; C 4.50 1.59 0.41; C 3.59 1.92 1.39; H 3.73 2.02 2.46; C 6.39 0.57 1.96; C 6.51 0.78 3.16; H 6.64 0.99 4.21; C 7.68 4.28 0.19; C 7.17 3.54 1.32; H 7.57 3.13 2.25; C 10.59 4.73 0.99; C 10.22 3.62 1.75; H 10.30 3.54 2.83; C 2.02 7.54 1.05; C 0.94 7.95 1.90; H 1.07 8.23 2.95"}}, {"copies": 14, "per_nm²": 13.0, "mean_of_all_copies_eV": {"rev-vdW-DF2": 3.78, "r²SCAN+rVV10": 4.11, "optB88-vdW": 3.76, "RPBE": 4.6}, "in_rev-vdW-DF2": {"copies_by_their_bonds": {"C to 1 Mo": 6, "C to 2 Mo; C to 5 Mo": 4, "C to 1 Mo; C to 1 Mo and 1 N": 2, "C to 2 Mo; C to 4 Mo": 1, "C to 2 Mo and 1 N; C to 5 Mo": 1}, "bonds_to_the_slab_Å": {"C–Mo": "2.05 to 2.69", "C–N": "1.32 to 1.47"}, "to_the_nearest_other_copy_Å": "2.36 to 2.73", "mean_bader_charge_e": -0.6, "work_function_eV": 3.84, "largest_move_of_a_slab_atom_Å": 0.84, "the_last_copy_is_bonded": "C to 2 Mo; C to 5 Mo", "the_last_copy's_wavenumbers_cm-1": "355 422 501 554 608 889 915 1260 3211", "structure_Å": "C 7.60 4.45 0.69; C 7.63 5.61 1.41; H 7.80 5.95 2.43; C 1.54 4.42 0.32; C 1.47 5.51 1.24; H 1.57 5.51 2.32; C 8.94 8.63 1.97; C 8.89 8.51 3.19; H 8.79 8.44 4.25; C 2.98 8.38 1.92; C 2.92 8.14 3.12; H 2.82 7.96 4.17; C 6.82 1.97 1.89; C 6.14 2.95 2.28; H 5.67 3.54 3.04; C 0.75 2.12 1.85; C 0.02 3.08 2.18; H -0.47 3.73 2.88; C 5.92 8.20 2.12; C 5.85 7.87 3.30; H 5.81 7.57 4.33; C -0.01 8.50 2.16; C -0.12 8.35 3.38; H -0.19 8.18 4.43; C 3.06 3.32 2.11; C 3.16 3.62 3.29; H 3.21 3.89 4.32; C 9.14 3.31 2.12; C 9.15 3.53 3.33; H 9.15 3.72 4.39; C -1.48 7.37 0.56; C -1.50 6.23 1.36; H -1.58 6.13 2.43; C 4.56 7.07 0.06; C 4.51 5.74 0.81; H 4.47 5.64 1.89; C 4.72 1.49 -0.02; C 4.04 1.37 1.19; H 4.41 1.39 2.20; C 10.59 1.35 -0.01; C 9.95 1.29 1.22; H 10.33 1.31 2.23"}}], "denser_layers": "The search stopped once further copies bound over 3.5 eV more weakly than a lone one on PET-MAD. Beyond 13 in the cell further copies bind over 3.5 eV more weakly than a lone one in rev-vdW-DF2, so those rows are forced packings. A real layer may saturate well before that, or take up more by rebuilding the face further.", "whether_the_methods_agree_on_further_copies": {"margin_eV": 0.05, "on_each_member's_sign": {"agree": 7, "disagree": 0}, "on_each_pair's_order": {"agree": 16, "disagree": 3, "too_close_to_tell": 2}}, "doubts": ["Some of these results are doubtful; see the notes after them."], "notes_on_the_results": {"doubts": ["The layer of 12 had the program's warning on its electronic state: density in vacuum.", "The layer of 13 had the program's warning on its electronic state: density in vacuum.", "With 12, 13 in the cell, the vibrating copy is bonded to a light atom of the slab, which is held still. By the reduced mass that can put the bond's stretch a quarter or more too low.", "With 12, 13, 14 in the cell, atoms of the slab move by up to 1.6 Å, which the listed structures don't show. So those energies include a lifting of atoms or a rebuilding of the face, which wasn't searched for itself. They can lie several eV a cell above the lowest, so no further copy's energy is listed between such a row and the next."]}, "run_times": ["a search for a fragment's layers with the learned potential PET-MAD (150 atoms): 6,639 s on 16 vCPUs (Intel Xeon).", "anneals by molecular dynamics, and relaxations with a learned potential, and not DFT, 10 runs (111 to 150 atoms): 77 to 139 s each on one shared H100.", "relaxations with a learned potential, and not DFT, 10 runs (111 to 150 atoms): 1 to 3 s each on one shared H100.", "rev-vdW-DF2 relaxation of a slab in our DFT code, 41 runs (108 to 150 atoms): 56 to 1,214 s each on 16 vCPUs (AMD EPYC, Intel Xeon).", "rev-vdW-DF2 single point on a slab in our DFT code, with a search for lower electronic states, 12 runs (108 to 150 atoms): 31 to 1,612 s each on 16 vCPUs (AMD EPYC, Intel Xeon).", "r²SCAN+rVV10 single point on a slab in our DFT code, with a search for lower electronic states, 11 runs (108 to 150 atoms): 207 to 756 s each on 16 vCPUs (AMD EPYC, Intel Xeon).", "optB88-vdW single point on a slab in our DFT code, with a search for lower electronic states, 11 runs (108 to 150 atoms): 69 to 327 s each on 16 vCPUs (AMD EPYC, Intel Xeon).", "RPBE single point on a slab in our DFT code, with a search for lower electronic states, 11 runs (108 to 150 atoms): 67 to 198 s each on 16 vCPUs (AMD EPYC, Intel Xeon).", "rev-vdW-DF2 force constants of an adsorbate by finite differences in our DFT code, 10 runs (111 to 150 atoms): 286 to 1,038 s each on 16 vCPUs (AMD EPYC, Intel Xeon)."]}